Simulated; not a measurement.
{"formula": "FeNi9Zn2", "space_group": "P4/mmm", "property": "relaxed structure and formation energy", "method": {"name": "r²SCAN", "program": "dft", "known_error": "On magnetic metals in our tests, it missed measured formation enthalpies by 0.08 eV per atom and volumes by 2% on average. Its competing phases and elements may have used any of our builds. Put on one zero, their energies agreed within 0.13 meV per atom in nine of ten, but about one magnetic run in fifty ended in another state."}, "notes": ["A learned potential took the relaxation's first steps, and DFT finished it. No distortion of lower symmetry was looked for, except any that an order of spins or orbitals brings, so the crystal may be unstable against one.", "The hull is built from a list of measured and predicted phases of these elements, in the same method. Most of those were relaxed by a learned potential and then loosely by DFT, which in a few left the potential's cell as it was.", "In our tests the cohesive energies of 22 transition metals missed by 0.4 eV per atom on average, and a compound carries its elements' errors in proportion.", "The states at the Fermi level are averaged over about 0.1 eV.", "A label such as Ni1 counts that element's sites, in the structure's order.", "The formation energy is relative to ferromagnetic bcc Fe, ferromagnetic fcc Ni and hcp Zn.", "Our list of phases has no other structure of this formula, so none was compared.", "r²SCAN puts the magnetic metals Cr, Fe and Co too low in energy beside many of their compounds, so one that has been made can seem unstable, most of all where that element is among its competing phases. In our tests, the formation energies of CoSb, Co₂P, Zr₂Co, HfCo₂, FeGe, FeSi and Cr₃Si lay about 0.1 to 0.2 eV per atom above measured ones, but those of Pt's alloys with Cr or Fe (CrPt₃, FePt, FePt₃ and Fe₃Pt) lay about as far below.", "r²SCAN can give a metal moments that are too large, or that the real one lacks, and can choose the wrong order."], "values": {"formation_energy_eV_per_atom": -0.119, "energy_above_hull_meV_per_atom": 11, "cohesive_energy_eV_per_atom": 4.24, "band_gap_eV": 0.0, "states_at_fermi_level_per_eV_per_atom": 0.61, "unenhanced_sommerfeld_coefficient_mJ_per_K2_per_mol_of_atoms": 1.44, "density_g_per_cm3": 9.03, "volume_Å3_per_atom": 10.95, "magnetic_order": "ferromagnetic", "kind_of_order_is_decided_in_this_method": true, "net_moment_μB_per_formula_unit": 7.86, "dimensions_of_bonding": 3, "is_polar": false, "nearest_neighbours_Å": {"Fe–Ni": 2.47, "Ni–Ni": 2.47, "Ni–Zn": 2.49}, "neighbours": {"Fe": "12 Ni (8 at 2.47 and 4 at 2.50 Å) [cuboctahedron]", "Ni1": "8 Ni at 2.47 Å and 4 Fe at 2.50 Å [cuboctahedron]", "Ni2": "4 Zn at 2.49 Å and 8 Ni at 2.50 Å [cuboctahedron]", "Ni3": "4 Zn at 2.50 Å and 8 Ni (4 at 2.50 and 4 at 2.51 Å) [cuboctahedron]", "Ni4": "2 Fe at 2.47 Å, 8 Ni (2 at 2.47, 4 at 2.50 and 2 at 2.51 Å) and 2 Zn at 2.52 Å [cuboctahedron]", "Zn": "12 Ni (4 at 2.49, 4 at 2.50 and 4 at 2.52 Å) [cuboctahedron]"}, "shortest_distances_of_other_pairs_Å": {"Fe–Zn": 3.52, "Zn–Zn": 3.52, "Fe–Fe": 3.53}, "lowest_mixture_of_other_formulas": [{"formula": "Fe2Ni9Zn", "space_group": "P4/mmm", "share_of_atoms": 0.5, "formation_energy_eV_per_atom": -0.133, "structure_is_from": "Alexandria"}, {"formula": "NiZn", "space_group": "P4/mmm", "share_of_atoms": 0.25, "formation_energy_eV_per_atom": -0.254, "structure_is_from": "the Materials Project"}, {"formula": "Ni", "share_of_atoms": 0.25}], "energy_above_that_mixture_meV_per_atom": 11}, "structure": {"cell": {"a": 3.53, "c": 10.55}, "sites": [["Fe", "1a", 0, 0, 0], ["Ni", "1c", 0.5, 0.5, 0], ["Ni", "2e", 0, 0.5, 0.5], ["Ni", "2h", 0.5, 0.5, 0.332], ["Ni", "4i", 0, 0.5, 0.1633], ["Zn", "2g", 0, 0, 0.3332]], "relaxed_in": "r²SCAN", "before_relaxation": {"source": "a calculated one from the Alexandria database", "space_group": "P4/mmm", "cell": {"a": 3.569, "c": 10.663}, "sites": [["Fe", "1a", 0, 0, 0], ["Ni", "1c", 0.5, 0.5, 0], ["Ni", "2e", 0, 0.5, 0.5], ["Ni", "2h", 0.5, 0.5, 0.3316], ["Ni", "4i", 0, 0.5, 0.1621], ["Zn", "2g", 0, 0, 0.3326]]}}, "notes_on_the_results": {"notes": ["The relaxed crystal is itself among the listed phases, one from Alexandria."]}, "run_times": {"relaxation_and_ground_state": ["The learned potential PET-OMat, first guess at the structure, which DFT may not use (12 atoms): 12 s on 4 vCPUs (AMD EPYC).", "r²SCAN single point, 5 runs (12 atoms): from 9 s (256 k-points, spin-polarised, light settings) to 34 s (392 k-points, spin-polarised, light settings) on 4 vCPUs, summing to 1.7 min.", "r²SCAN single point, 9 runs (spin-polarised): from 9 s (24 atoms, 128 k-points, light settings) to 5.8 min (48 atoms, 64 k-points, light settings) on 16 vCPUs, summing to 12 min.", "r²SCAN relaxation, 2 runs (spin-polarised, 5 steps): 23 s (12 atoms, 288 k-points) and 55 s (24 atoms, 144 k-points) on 16 vCPUs (Intel Xeon).", "r²SCAN single point with band energies (12 atoms, 726 k-points, bands at 164 k-points, spin-polarised): 30 s on 16 vCPUs (Intel Xeon).", "Together these used 3.8 vCPU-hours."]}}